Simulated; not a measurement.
{"formula": "La8CoMn7O24", "space_group": "Pm-3m", "property": "orbital make-up of the electronic states", "method": {"name": "r²SCAN+U (U = 2.3 eV on Co and 1.7 eV on Mn), with Löwdin's projections of the states", "program": "our DFT code", "known_error": "In our tests on eleven compounds of Cr to Ni, VASP's U, which acts on other orbitals than our DFT code's, gave the d states 1 to 9 points more of the valence edge, in one made the lowest empty state another band's, and moved the d states' centre up by up to 0.4 eV and the anion's p down by up to 0.6 in the five where those were compared, while another choice of orbitals often changes a share by 10 to 60% of itself."}, "notes": ["Our DFT code projects the states on free atoms' orbitals, made orthogonal by Löwdin's method, and our own script averages over energy, so counts and shares are approximate.", "A shell's centre is the mean energy of the middle 80% of its filled states, over all its element's atoms, and its marks are the means around their 10% and 90% points. Its count includes its share of the bonds, so a formally empty shell has one too.", "What a shell has below the lowest energy that is counted, as in the 2s bands of N, O and F, is left out, so its count can be short.", "Energies are from the Fermi level, and states are counted down to −12 eV. A shell may have gaps between its marks, so its centre is a mean and needn't be a level. Weight in a distant band can pull a mark far out, and the centre too.", "The U lowers the filled states of the shell that it acts on and raises the empty ones, so these figures depend on its size.", "Densities of states are of both spins, and are converged to about 5%, except beside narrow peaks and in dips. Those at the Fermi level are averaged over about 0.1 eV, so beside a steep edge they take in its tail.", "The rest of the states lies in shells that aren't named, such as most elements' outer s, or in no orbital, as between the atoms. Most metals' empty p shells aren't projected on, so their neighbours' counts and shares take in part of that weight.", "The d shell of La is wide enough to take in part of the neighbours' states, so its weight in the filled states and at the Fermi level can be too high.", "The f shell of La is empty in the free atom, so its count is mixed in from other states, and its weight in the filled states and at the Fermi level depends much on the projection.", "The remaining notes are on the crystal's structure and ground state.", "r²SCAN+U can choose the wrong magnetic order, or give one to a crystal that really has none."], "caution": "The crystal's structure or ground state is in some doubt; see the notes after the results.", "structure": {"cell": {"a": 7.779}, "sites": [["La", "8g", 0.2468, 0.2468, 0.2468], ["Co", "1a", 0, 0, 0], ["Mn", "1b", 0.5, 0.5, 0.5], ["Mn", "3c", 0, 0.5, 0.5], ["Mn", "3d", 0.5, 0, 0], ["O", "6e", 0.2476, 0, 0], ["O", "6f", 0.2489, 0.5, 0.5], ["O", "12h", 0.25, 0.5, 0]], "relaxed_in": "r²SCAN+U (U = 2.3 eV on Co and 1.7 eV on Mn)", "starting_structure": "a calculated one from the Open Quantum Materials Database"}, "values": {"filled_shells": {"La 5d": {"electrons_per_atom": 1.1, "centre_eV": -4.96, "lower_mark_eV": -6.8, "upper_mark_eV": -2.9}, "La 4f": {"electrons_per_atom": 0.2, "centre_eV": -3.95, "lower_mark_eV": -6.3, "upper_mark_eV": -2.5}, "Co 3d": {"electrons_per_atom": 7.3, "centre_eV": -2.86, "lower_mark_eV": -6.0, "upper_mark_eV": -1.5}, "Mn 3d": {"electrons_per_atom": 4.9, "centre_eV": -4.73, "lower_mark_eV": -7.1, "upper_mark_eV": -1.7}, "O 2p": {"electrons_per_atom": 5.0, "centre_eV": -4.67, "lower_mark_eV": -6.9, "upper_mark_eV": -2.7}}, "states_at_the_fermi_level_per_eV_per_atom": 0.077, "mean_states_per_eV_per_atom_in_ranges_from_the_fermi_level": {"−1.5 to 0 eV": 0.096, "−0.3 to 0 eV": 0.086, "0 to 0.3 eV": 0.082, "0 to 1.5 eV": 0.095}, "shares_at_the_fermi_level_percent": {"Mn 3d": 49, "O 2p": 38, "Co 3d": 5, "La 5d": 1, "La 4f": 1, "the rest": 7}, "states_at_the_fermi_level_per_eV_per_atom_of_its_element": {"La 5d": 0.002, "La 4f": 0.002, "Co 3d": 0.15, "Mn 3d": 0.22, "O 2p": 0.049}}, "ground_state": {"method": "r²SCAN+U", "program": "our DFT code", "energy_above_hull_meV_per_atom": 55, "magnetic_order": "ferromagnetic", "kind_of_order_is_decided_in_this_method": false}, "notes_on_the_results": {"notes": ["Within 1.5 eV of the Fermi level the density of states, per eV and atom and averaged over about 0.1 eV, is highest (0.21) at the upper end of that range. Within 1.5 eV of the Fermi level it is lowest (0.076) at +0.40 eV.", "The remaining notes are on the crystal's structure and ground state.", "The Co and Mn ions lie on a symmetry axis and, by a rough count from the net moment, may have their d level partly filled, and no run started from a Jahn–Teller distortion that alternates from ion to ion. So r²SCAN+U could have missed a gap that needs such a distortion, or an order of the orbitals or charges.", "The electrons with a U may settle in several states, and this is the lowest that a search found in this cell.", "The crystal comes out as a metal with its U, which suits insulators: a U favours moments, and an order of charges or orbitals that would open a gap can be missed."]}, "run_times": {"this_property": ["Our DFT code, r²SCAN+U single point with density of states (40 atoms, 5×5×5 k-mesh, 9×9×9 k-mesh for the density of states, spin-polarised): 3.0 min on 16 vCPUs (Intel Xeon)."]}}